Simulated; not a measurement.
{"subject": "Diffusion of Zn along the coincidence interface of Ru(0001) with O-terminated α-quartz SiO2(0001)", "series": ["Solutes and the host's own atoms diffusing along the coincidence interface of Ru(0001) with O-terminated α-quartz SiO2(0001), in which the moving element changes", "Diffusion of Zn along interfaces of Ru (hcp), in which the liner or cap changes"], "method": "Plane-wave PAW r²SCAN, at a cutoff of 540 eV, with no spin–orbit coupling, zero-point energy, tunnelling or entropy. The periodic cell has 159 sites and one defect, 9.8 Å from its images. Its size is fixed, as are the atoms at its second interface, 14.3 Å away through the Ru and 11.1 Å on the other side. The perfect crystal's cell has 96 sites, and meshes that are about as dense. A learned potential proposed the defect's forms and the hops between them, some of several atoms at once, from 4.5 Å into the Ru, where heights are negative, to 1.0 Å beyond the interface. The guest wasn't tried on the sites of the SiO2 or inside that, where it may lie lower. An optimiser of ours then relaxed on r²SCAN's forces the forms that might be lowest, and the forms and saddles of the lowest routes, aiming at 0.03 eV/Å, on 6 k-points and with a Gaussian smearing of 0.25 eV. Those runs had no spin. It passed by those of the host's hops that the potential, corrected by the case's DFT results, put about 0.3 eV or more under their route's top. For some lesser hop it found only a path that stays under the route's top, and no saddle. Hops in which atoms pass from site to site in a ring round the cell were left out. Each relaxed hop was traced from end to end, in steps that move no atom by more than about 1 Å, so a short one may have no points but its ends and its top. No frequencies were calculated. Each energy is a single point on 31 k-points, with a search for lower electronic states, extrapolated from a smearing of 0.15 eV. There the program solves a few k-points and interpolates to the rest, and the search's trials take a coarser mesh. The other methods are such single points on r²SCAN's deciding structures, on 31 k-points, scaled to their own volume of Ru: PBEsol (510 eV, lengths × 0.9954) and RPBE (510 eV, lengths × 1.0116). Lengths, charges and moments are r²SCAN's. A route is a chain of hops that carries Zn on without end, at least partly along the named direction, and its migration barrier is its highest point over that defect's lowest form. A guest and its vacancy or extra atom travel together, within about half the cell's width, so routes on which they part are left out. Each activation energy counts from the lowest state in its own cell, so where the interface binds the mover it can have a higher one than the crystal and still carry more. An activation energy adds the cost of forming that defect from the lowest state of Zn in the same cell, with the host's atoms taken from or given to the perfect crystal.", "known_errors": "In random cases without a gap, a second search, twice as hard and on another potential, changed the easiest direction's value by 0.03 eV on average (2% of the mean value), and by over 0.1 eV in 4 of 32, and the other direction's by 0.02 eV on average (1% of the mean value), and by over 0.1 eV in 3 of 32. In tests, mostly of metals' grain boundaries, a new search in a cell of about twice the area changed the easiest direction's value by 0.15 eV on average (8% of the mean value), and by over 0.1 eV in 7 of 12, and the other direction's by 0.13 eV on average (6% of the mean value), and by over 0.1 eV in 3 of 11. One ordered boundary or interface at 0 K isn't a real one, which is more disordered and has many routes.", "lab_check": "This sort missed its lab check, of activation energies along wires' interfaces. Differences between liners or caps were off by 0.39 eV, or 128% of their measured size. Real liners and caps are often amorphous, and ours are crystals.", "clean_interface": {"method": "r²SCAN", "surface_cells_of_wire_and_partner": [13, 4], "angle_between_their_shortest_lattice_vectors_deg": 13.9, "wire_strain_percent": 0, "partner_principal_strains_percent": [-0.9, -0.9], "wire_thickness_A": 14.3, "partner_thickness_A": 11.2, "wire_atoms_in_a_full_layer": 13, "wire_atoms_added_at_the_interface": 0, "wires_outer_layers": [{"atoms": 13, "spacing_from_the_partners_first_layer_A": 1.63}], "pairs_across_the_interface": {"Ru-O": {"shortest_A": 1.97, "within_2.54_A": {"pairs_per_nm2": 19.4, "mean_A": 2.16}}, "Ru-Si": {"shortest_A": 2.73, "within_3.08_A": {"pairs_per_nm2": 4.9, "mean_A": 2.97}}}, "work_of_parting_one_layer_within_the_wire_J_m2": 5.56, "found_by": "learned potentials' searches over translations and the number of the wire's atoms, with the lowest forms relaxed in r²SCAN. The orientation and termination were chosen, and the interface was kept sharp."}, "doubts": ["Some of these results are doubtful; see the notes after them."], "in_the_perfect_crystal": [{"defect": "Zn on a site", "searched": {"PET-MAD": {"starts": 5, "forms": 1}, "r²SCAN": {"forms": 1}}, "forms": [{"form": "A", "Zn": {"neighbours_A": {"Ru": [2.67, 2.67, 2.67, 2.67, 2.67, 2.67, 2.72, 2.72, 2.72, 2.72, 2.72, 2.73]}, "next_atom_beyond_those_A": 3.78, "Voronoi_volume_A3": 13.8, "from_the_nearest_Ru_site_A": 0.0, "Bader_charge_e": 0.32}, "over_the_lowest_form_eV": {"r²SCAN": 0.0}}], "lowest_form_over_the_lowest_state_of_Zn_here_eV": {"r²SCAN": 0.0, "PBEsol": 0.0, "RPBE": 0.0}}, {"defect": "Zn in place of Ru, with one Ru vacancy", "searched": {"PET-MAD": {"starts": 40, "forms": 10, "paths": 32}, "r²SCAN": {"forms": 8, "paths": 2, "further_tops_looked_at": 4}}, "forms": [{"form": "A", "Zn": {"neighbours_A": {"Ru": [2.63, 2.63, 2.67, 2.67, 2.69, 2.71, 2.71, 2.71, 2.71, 2.75, 2.75]}, "next_atom_beyond_those_A": 3.73, "Voronoi_volume_A3": 15.0, "from_the_nearest_Ru_site_A": 0.06, "Bader_charge_e": 0.3}, "emptiest_Ru_site_before_it_was_emptied": {"neighbours_A": {"Ru": [2.64, 2.64, 2.64, 2.64, 2.64, 2.64, 2.7, 2.7, 2.7, 2.7, 2.7, 2.7]}, "next_atom_beyond_those_A": 3.78, "Voronoi_volume_A3": 13.5}, "nearest_atom_to_that_site_now_A": 2.58, "Zn_to_that_A": 2.58, "over_the_lowest_form_eV": {"r²SCAN": 0.0}}, {"form": "B", "Zn": {"neighbours_A": {"Ru": [2.65, 2.65, 2.65, 2.65, 2.68, 2.68, 2.69, 2.71, 2.74, 2.75, 2.8]}, "next_atom_beyond_those_A": 3.72, "Voronoi_volume_A3": 15.0, "from_the_nearest_Ru_site_A": 0.05, "Bader_charge_e": 0.29}, "emptiest_Ru_site_before_it_was_emptied": {"neighbours_A": {"Ru": [2.64, 2.64, 2.64, 2.64, 2.64, 2.64, 2.7, 2.7, 2.7, 2.7, 2.7, 2.7]}, "next_atom_beyond_those_A": 3.78, "Voronoi_volume_A3": 13.5}, "nearest_atom_to_that_site_now_A": 2.61, "Zn_to_that_A": 2.65, "over_the_lowest_form_eV": {"r²SCAN": 0.06}}], "lowest_form_over_the_lowest_state_of_Zn_here_eV": {"r²SCAN": 2.55, "PBEsol": 2.76, "RPBE": 2.39}, "main_hops": [{"hop": 1, "between_forms": ["A", "A"], "atoms_that_move_A": [["Zn", 2.51]], "Zn_at_the_top": {"neighbours_A": {"Ru": [2.44, 2.44, 2.44, 2.44]}, "next_atom_beyond_those_A": 2.98, "Voronoi_volume_A3": 17.3, "Bader_charge_e": 0.37}, "top_over_its_two_ends_eV": {"r²SCAN": [0.93, 0.93]}, "top_over_the_lowest_form_eV": {"r²SCAN": 0.93}}, {"hop": 2, "between_forms": ["A", "B"], "atoms_that_move_A": [["Ru", 2.63]], "Ru_at_the_top": {"neighbours_A": {"Ru": [2.43, 2.43, 2.46], "Zn": [2.5]}, "next_atom_beyond_those_A": 2.95, "Voronoi_volume_A3": 17.3, "Bader_charge_e": 0.01}, "top_over_its_two_ends_eV": {"r²SCAN": [2.16, 2.1]}, "top_over_the_lowest_form_eV": {"r²SCAN": 2.16}}], "lowest_route_in_any_direction": {"hops_in_a_repeat": 6, "repeat_A": 4.26, "highest_hop": 2, "migration_barrier_eV": {"r²SCAN": 2.16, "PBEsol": 2.23, "RPBE": 2.02}}}, {"defect": "Zn as an interstitial, or on a site beside an interstitial Ru atom", "not_calculated": "The learned potential put this defect's forms, and any routes that it found, over 1 eV above another's."}], "at_the_interface": [{"defect": "Zn on a site", "searched": {"PET-MAD": {"starts": 42, "forms": 26}, "r²SCAN": {"forms": 4}}, "forms": [{"form": "A", "Zn": {"height_A": -0.71, "neighbours_A": {"Ru": [2.64, 2.66, 2.67, 2.69, 2.7, 2.73, 2.74, 2.74, 2.75], "O": [2.81, 3.03, 3.17, 3.25]}, "next_atom_beyond_those_A": 3.4, "Voronoi_volume_A3": 15.5, "from_the_nearest_Ru_site_A": 0.2, "Bader_charge_e": 0.43}, "over_the_lowest_form_eV": {"r²SCAN": 0.0}}, {"form": "B", "Zn": {"height_A": -0.21, "neighbours_A": {"O": [2.1, 2.1]}, "next_atom_beyond_those_A": 2.69, "Voronoi_volume_A3": 14.9, "from_the_nearest_Ru_site_A": 0.6, "Bader_charge_e": 0.74}, "over_the_lowest_form_eV": {"r²SCAN": 0.11}}], "lowest_form_over_the_lowest_state_of_Zn_here_eV": {"PBEsol": 0.0, "RPBE": 0.0}}, {"defect": "Zn in place of Ru, with one Ru vacancy", "searched": {"PET-MAD": {"starts": 292, "forms": 330, "paths": 278}, "r²SCAN": {"forms": 22, "paths": 9, "further_tops_looked_at": 18}}, "forms": [{"form": "A", "Zn": {"height_A": -0.73, "neighbours_A": {"Ru": [2.61, 2.69, 2.69, 2.7, 2.7, 2.7, 2.72, 2.77], "O": [2.81]}, "next_atom_beyond_those_A": 3.17, "Voronoi_volume_A3": 16.6, "from_the_nearest_Ru_site_A": 0.22, "Bader_charge_e": 0.42}, "emptiest_Ru_site_before_it_was_emptied": {"height_A": -0.76, "neighbours_A": {"O": [2.07, 2.13]}, "next_atom_beyond_those_A": 2.55, "Voronoi_volume_A3": 12.5}, "nearest_atom_to_that_site_now_A": 1.68, "Zn_to_that_A": 2.66, "over_the_lowest_form_eV": {"r²SCAN": 0.0}}, {"form": "B", "Zn": {"height_A": -0.72, "neighbours_A": {"O": [1.95]}, "next_atom_beyond_those_A": 2.58, "Voronoi_volume_A3": 14.6, "from_the_nearest_Ru_site_A": 0.21, "Bader_charge_e": 0.6}, "emptiest_Ru_site_before_it_was_emptied": {"height_A": -0.87, "neighbours_A": {"O": [2.19, 2.76], "Ru": [2.52, 2.55, 2.56, 2.58, 2.65, 2.67, 2.7, 2.71, 2.75]}, "next_atom_beyond_those_A": 3.11, "Voronoi_volume_A3": 13.3}, "nearest_atom_to_that_site_now_A": 2.34, "Zn_to_that_A": 2.68, "over_the_lowest_form_eV": {"r²SCAN": 0.86}}, {"form": "C", "Zn": {"height_A": -0.58, "neighbours_A": {"O": [1.96, 2.08]}, "next_atom_beyond_those_A": 2.69, "Voronoi_volume_A3": 14.1, "from_the_nearest_Ru_site_A": 0.26, "Bader_charge_e": 0.81}, "emptiest_Ru_site_before_it_was_emptied": {"height_A": -0.65, "neighbours_A": {"O": [2.22, 2.22]}, "next_atom_beyond_those_A": 2.55, "Voronoi_volume_A3": 13.4}, "nearest_atom_to_that_site_now_A": 2.36, "Zn_to_that_A": 2.64, "over_the_lowest_form_eV": {"r²SCAN": 0.94}}, {"form": "D", "Zn": {"height_A": -0.32, "neighbours_A": {"O": [1.99, 2.15]}, "next_atom_beyond_those_A": 2.69, "Voronoi_volume_A3": 14.6, "from_the_nearest_Ru_site_A": 0.36, "Bader_charge_e": 0.81}, "emptiest_Ru_site_before_it_was_emptied": {"height_A": -0.7, "neighbours_A": {"O": [2.11, 2.15]}, "next_atom_beyond_those_A": 2.56, "Voronoi_volume_A3": 12.9}, "nearest_atom_to_that_site_now_A": 1.96, "Zn_to_that_A": 2.92, "over_the_lowest_form_eV": {"r²SCAN": 0.95}}, {"form": "E", "Zn": {"height_A": -0.73, "neighbours_A": {"O": [1.91]}, "next_atom_beyond_those_A": 2.61, "Voronoi_volume_A3": 14.3, "from_the_nearest_Ru_site_A": 0.19, "Bader_charge_e": 0.59}, "emptiest_Ru_site_before_it_was_emptied": {"height_A": -0.77, "neighbours_A": {"O": [2.22, 2.49], "Ru": [2.59, 2.59, 2.6, 2.62, 2.64, 2.64, 2.71, 2.8, 2.81]}, "next_atom_beyond_those_A": 3.45, "Voronoi_volume_A3": 13.7}, "nearest_atom_to_that_site_now_A": 1.97, "Zn_to_that_A": 2.65, "host_atoms_well_off_their_sites": 1, "over_the_lowest_form_eV": {"r²SCAN": 1.22}}], "main_hops": [{"hop": 1, "between_forms": ["D", "C"], "atoms_that_move_A": [["Zn", 2.67]], "Zn_at_the_top": {"height_A": -0.61, "neighbours_A": {"O": [1.88]}, "next_atom_beyond_those_A": 2.42, "Voronoi_volume_A3": 17.3, "Bader_charge_e": 0.72}, "top_over_its_two_ends_eV": {"r²SCAN": [0.56, 0.57]}, "top_over_the_lowest_form_eV": {"r²SCAN": 1.51}}, {"hop": 2, "between_forms": ["one that isn't listed", "one that isn't listed"], "atoms_that_move_A": [["Ru", 2.59]], "Ru_at_the_top": {"height_A": -0.7, "neighbours_A": {"O": [2.01, 2.2], "Ru": [2.41, 2.53], "Zn": [2.49]}, "next_atom_beyond_those_A": 2.76, "Voronoi_volume_A3": 15.0, "Bader_charge_e": 0.55, "moment_muB": 1.25}, "top_over_the_lowest_form_eV": {"r²SCAN": 2.47}}, {"hop": 3, "between_forms": ["B", "E"], "atoms_that_move_A": [["Ru", 2.81]], "Ru_at_the_top": {"height_A": -0.76, "neighbours_A": {"O": [2.06], "Ru": [2.31, 2.4]}, "next_atom_beyond_those_A": 2.69, "Voronoi_volume_A3": 17.5, "Bader_charge_e": 0.45, "moment_muB": 1.49}, "top_over_its_two_ends_eV": {"r²SCAN": [1.62, 1.26]}, "top_over_the_lowest_form_eV": {"r²SCAN": 2.48}}], "lowest_route_along_[2-1-10]": {"hops_in_a_repeat": 20, "repeat_A": {"[2-1-10]": 6.76, "[01-10]": 7.03}, "highest_hop": 3, "migration_barrier_eV": {"r²SCAN": 2.48, "PBEsol": 2.77, "RPBE": 2.37}}, "lowest_route_along_[01-10]": {"hops_in_a_repeat": 20, "repeat_A": {"[2-1-10]": 6.76, "[01-10]": 7.03}, "highest_hop": 3, "migration_barrier_eV": {"r²SCAN": 2.48, "PBEsol": 2.77, "RPBE": 2.37}}}, {"defect": "Zn as an interstitial, or on a site beside an interstitial Ru atom", "searched": {"PET-MAD": {"starts": 311, "forms": 119, "paths": 183}, "r²SCAN": {"forms": 13, "paths": 9, "further_tops_looked_at": 32}}, "forms": [{"form": "A", "Zn": {"height_A": 1.27, "neighbours_A": {"O": [1.87, 1.95, 2.07]}, "next_atom_beyond_those_A": 2.62, "Voronoi_volume_A3": 12.2, "from_the_nearest_Ru_site_A": 2.6, "Bader_charge_e": 1.09}, "host_atoms_well_off_their_sites": 2, "over_the_lowest_form_eV": {"r²SCAN": 0.0}}, {"form": "B", "Zn": {"height_A": 1.26, "neighbours_A": {"O": [1.89, 1.94, 2.05]}, "next_atom_beyond_those_A": 2.62, "Voronoi_volume_A3": 12.2, "from_the_nearest_Ru_site_A": 2.56, "Bader_charge_e": 1.08}, "host_atoms_well_off_their_sites": 1, "over_the_lowest_form_eV": {"r²SCAN": 0.06}}, {"form": "C", "Zn": {"height_A": 1.46, "neighbours_A": {"O": [1.89, 1.9, 2.03, 2.1]}, "next_atom_beyond_those_A": 2.69, "Voronoi_volume_A3": 12.2, "from_the_nearest_Ru_site_A": 2.63, "Bader_charge_e": 1.27}, "over_the_lowest_form_eV": {"r²SCAN": 0.11}}, {"form": "D", "Zn": {"height_A": 1.27, "neighbours_A": {"O": [1.85, 2.06]}, "next_atom_beyond_those_A": 2.52, "Voronoi_volume_A3": 13.6, "from_the_nearest_Ru_site_A": 2.46, "Bader_charge_e": 0.95}, "host_atoms_well_off_their_sites": 1, "over_the_lowest_form_eV": {"r²SCAN": 0.67}}], "lowest_form_over_the_lowest_state_of_Zn_here_eV": {"r²SCAN": 0.0, "PBEsol": 0.1, "RPBE": 0.27}, "main_hops": [{"hop": 1, "between_forms": ["D", "C"], "atoms_that_move_A": [["Zn", 3.42], ["O", 0.91]], "Zn_at_the_top": {"height_A": 1.12, "neighbours_A": {"O": [2.01, 2.2, 2.24, 2.44], "Ru": [2.42, 2.54], "Si": [2.6]}, "next_atom_beyond_those_A": 2.74, "Voronoi_volume_A3": 11.9, "Bader_charge_e": 0.93}, "top_over_its_two_ends_eV": {"r²SCAN": [0.55, 1.11]}, "top_over_the_lowest_form_eV": {"r²SCAN": 1.22}}], "lowest_route_along_[2-1-10]": {"hops_in_a_repeat": 4, "repeat_A": {"[2-1-10]": 6.76, "[01-10]": 7.03}, "highest_hop": 1, "migration_barrier_eV": {"r²SCAN": 1.22, "PBEsol": 1.1, "RPBE": 0.99}}, "lowest_route_along_[01-10]": {"hops_in_a_repeat": 4, "repeat_A": {"[2-1-10]": 6.76, "[01-10]": 7.03}, "highest_hop": 1, "migration_barrier_eV": {"r²SCAN": 1.22, "PBEsol": 1.1, "RPBE": 0.99}}}], "result": {"in the perfect crystal": {"carried_in_r²SCAN_by": "Zn in place of Ru, with one Ru vacancy", "activation_energy_eV": {"r²SCAN": 4.71, "PBEsol": 4.98, "RPBE": 4.41}}, "along [2-1-10]": {"carried_in_r²SCAN_by": "Zn as an interstitial, or on a site beside an interstitial Ru atom", "activation_energy_eV": {"r²SCAN": 1.22, "PBEsol": 1.2, "RPBE": 1.26}}, "along [01-10]": {"carried_in_r²SCAN_by": "Zn as an interstitial, or on a site beside an interstitial Ru atom", "activation_energy_eV": {"r²SCAN": 1.22, "PBEsol": 1.2, "RPBE": 1.26}}, "segregation_energy_eV_negative_if_bound": {"r²SCAN": -1.34, "PBEsol": -1.23, "RPBE": -1.13}, "easiest_direction_less_the_perfect_crystal_eV": {"r²SCAN": -3.49, "PBEsol": -3.79, "RPBE": -3.14}, "with_the_segregation_energy_counted": {"about": "That difference plus the segregation energy is the change in the activation energy of the flux of Zn, while it's dilute and in equilibrium with the perfect crystal. A strongly bound one soon fills its sites, and then gains less.", "easiest_direction_less_the_perfect_crystal_eV": {"r²SCAN": -4.83, "PBEsol": -5.01, "RPBE": -4.27}, "agreement": "The methods agree on the sign. In r²SCAN, PBEsol and RPBE that flux has a lower activation energy along the interface. They span 0.74 eV, or 15% of the largest."}, "log10_rates": {"about": "The common logarithm of (kT/h) exp(−E/kT), per second, with that activation energy as E. The prefactor is assumed, and entropies and correlation are left out, so it may be off by a few powers of ten.", "at_100_C": {"easiest direction": {"r²SCAN": -3.6, "PBEsol": -3.3, "RPBE": -4.1, "spread": 0.8}, "perfect crystal": {"r²SCAN": -50.7, "PBEsol": -54.4, "RPBE": -46.7, "spread": 7.7}}, "at_400_C": {"easiest direction": {"r²SCAN": 4.0, "PBEsol": 4.2, "RPBE": 3.7, "spread": 0.5}, "perfect crystal": {"r²SCAN": -22.1, "PBEsol": -24.1, "RPBE": -19.9, "spread": 4.2}}}}, "structures": {"of": "Zn as an interstitial, or on a site beside an interstitial Ru atom, at the interface, relaxed in r²SCAN", "cell_A": [[9.4652, 2.342, 0.0], [-6.7608, 7.0261, 0.0], [0.3336, -0.0335, 25.4261]], "interface_at_z_A": 12.71, "symbols": "Si Si Si Si O O O O O O O O Ru Ru Ru Ru Ru Ru Ru Ru Ru Ru Ru Ru Ru O O O O O O O O Si Si Si Si O O O O O O O O Si Si Si Si O O O O O O O O Si Si Si Si O O O O O O O O Si Si Si Si O O O O O O O O Ru Ru Ru Ru Ru Ru Ru Ru Ru Ru Ru Ru Ru Ru Ru Ru Ru Ru Ru Ru Ru Ru Ru Ru Ru Ru Ru Ru Ru Ru Ru Ru Ru Ru Ru Ru Ru Ru Ru Ru Ru Ru Ru Ru Ru Ru Ru Ru Ru Ru Ru Ru Ru Ru Ru Ru Ru Ru Ru Ru Ru Ru Ru Ru Ru Ru Ru Ru Ru Ru Ru Ru Ru Ru Ru Ru Ru Ru Zn", "lowest_form_A": [[6.59, 3.06, 21.91], [3.56, 6.03, 21.89], [2.09, 1.33, 21.9], [-1.09, 5.08, 21.99], [6.25, 1.89, 23.03], [3.45, 4.64, 22.68], [-4.71, 7.05, 22.89], [-0.81, 3.86, 23.06], [-1.66, 6.23, 23.01], [1.81, 2.61, 22.83], [3.22, 7.2, 22.99], [6.55, 4.45, 22.73], [-5.98, 7.07, 24.67], [-0.62, 2.4, 24.72], [-1.95, 4.68, 24.68], [-3.4, 7.06, 24.59], [2.08, 2.41, 24.73], [0.69, 4.68, 24.7], [-0.6, 7.06, 24.65], [4.86, 2.37, 24.68], [3.46, 4.68, 24.66], [2.1, 7.04, 24.68], [7.45, 2.32, 24.74], [6.18, 4.69, 24.66], [4.69, 7.06, 24.67], [-2.24, 7.32, 13.71], [1.58, 4.49, 13.59], [8.85, 2.36, 13.66], [-3.56, 3.96, 13.42], [0.58, 6.91, 13.72], [3.51, 2.66, 13.63], [-4.76, 5.91, 14.71], [-1.12, 2.54, 13.89], [1.11, 5.64, 14.63], [4.29, 1.64, 14.63], [-3.79, 4.67, 14.9], [-0.54, 1.29, 14.7], [5.64, 2.41, 15.15], [2.44, 6.32, 15.37], [0.95, 1.55, 15.24], [-2.38, 5.12, 15.49], [0.19, 5.05, 15.8], [3.45, 1.31, 15.96], [4.99, 5.88, 15.86], [8.1, 3.02, 15.94], [6.64, 2.55, 16.42], [3.54, 5.87, 16.55], [1.92, 1.26, 16.49], [-1.23, 4.84, 16.57], [-0.05, 8.11, 17.09], [3.13, 4.41, 17.04], [-5.1, 6.9, 17.24], [-1.41, 3.35, 17.14], [-1.34, 5.92, 17.76], [1.64, 2.4, 17.61], [3.42, 6.9, 17.78], [6.28, 3.67, 17.53], [-0.76, 7.32, 18.3], [2.33, 3.69, 18.26], [-5.57, 5.95, 18.44], [-2.27, 2.49, 18.22], [4.8, 1.16, 18.91], [1.22, 4.67, 18.91], [2.61, 8.9, 19.19], [6.14, 5.76, 18.99], [0.35, 7.07, 19.44], [3.36, 3.3, 19.42], [-4.33, 5.76, 19.46], [-1.19, 1.91, 19.27], [1.15, 5.82, 20.06], [4.32, 2.19, 20.06], [-3.55, 4.52, 20.15], [-0.42, 0.79, 20.14], [5.58, 2.98, 20.67], [2.63, 6.2, 20.57], [0.97, 1.34, 20.72], [-2.1, 4.92, 20.76], [0.36, 5.35, 21.38], [3.55, 1.37, 21.2], [5.05, 6.3, 21.36], [8.08, 2.71, 21.37], [8.52, 3.18, 1.29], [-2.32, 3.18, 1.3], [-3.66, 5.54, 1.26], [1.76, 0.84, 1.29], [0.4, 3.18, 1.32], [-0.96, 5.55, 1.28], [-2.3, 7.86, 1.27], [3.12, 3.19, 1.3], [1.75, 5.52, 1.28], [0.4, 7.87, 1.32], [5.81, 3.21, 1.31], [4.46, 5.53, 1.28], [3.09, 7.88, 1.3], [-6.35, 7.11, 3.43], [-0.95, 2.42, 3.44], [-2.31, 4.76, 3.41], [-3.64, 7.1, 3.42], [1.77, 2.42, 3.42], [0.41, 4.77, 3.42], [-0.95, 7.1, 3.43], [4.46, 2.42, 3.42], [3.11, 4.76, 3.43], [1.76, 7.09, 3.43], [7.17, 2.43, 3.44], [5.8, 4.77, 3.43], [4.47, 7.1, 3.42], [8.53, 3.21, 5.56], [-2.29, 3.21, 5.56], [-3.65, 5.55, 5.56], [1.77, 0.86, 5.56], [0.41, 3.21, 5.56], [-0.94, 5.55, 5.56], [-2.29, 7.89, 5.56], [3.12, 3.21, 5.56], [1.76, 5.55, 5.57], [0.41, 7.89, 5.56], [5.82, 3.21, 5.58], [4.47, 5.56, 5.56], [3.12, 7.89, 5.57], [0.43, 0.1, 7.7], [-0.93, 2.44, 7.7], [-2.28, 4.78, 7.7], [-3.64, 7.13, 7.69], [1.76, 2.43, 7.69], [0.4, 4.78, 7.69], [-0.94, 7.12, 7.7], [4.48, 2.44, 7.69], [3.12, 4.78, 7.69], [1.76, 7.13, 7.69], [7.18, 2.44, 7.68], [5.82, 4.77, 7.69], [4.47, 7.12, 7.7], [8.53, 3.22, 9.81], [-2.28, 3.21, 9.81], [-3.64, 5.58, 9.82], [1.8, 0.86, 9.85], [0.41, 3.19, 9.83], [-0.94, 5.59, 9.86], [-2.27, 7.9, 9.85], [3.12, 3.23, 9.8], [1.77, 5.56, 9.8], [0.4, 7.91, 9.81], [5.84, 3.2, 9.84], [4.46, 5.55, 9.83], [3.12, 7.89, 9.84], [-6.38, 7.14, 11.83], [-0.96, 2.44, 11.88], [-2.35, 4.74, 11.83], [-3.57, 7.13, 11.91], [1.82, 2.44, 11.86], [0.45, 4.73, 11.81], [-0.92, 7.12, 12.12], [4.43, 2.5, 11.82], [3.04, 4.79, 11.87], [1.68, 7.09, 11.84], [7.24, 2.46, 11.87], [5.83, 4.81, 11.84], [4.52, 7.07, 11.87], [-6.4, 5.38, 13.98]], "top_of_the_easiest_route_A": [[6.59, 3.06, 21.91], [3.56, 6.03, 21.89], [2.09, 1.33, 21.9], [-1.09, 5.08, 21.99], [6.25, 1.89, 23.03], [3.45, 4.64, 22.68], [-4.71, 7.05, 22.89], [-0.81, 3.86, 23.06], [-1.66, 6.23, 23.01], [1.81, 2.61, 22.83], [3.22, 7.2, 22.99], [6.55, 4.45, 22.73], [-5.98, 7.07, 24.67], [-0.62, 2.4, 24.72], [-1.95, 4.68, 24.68], [-3.4, 7.06, 24.59], [2.08, 2.41, 24.73], [0.69, 4.68, 24.7], [-0.6, 7.06, 24.65], [4.86, 2.37, 24.68], [3.46, 4.68, 24.66], [2.1, 7.04, 24.68], [7.45, 2.32, 24.74], [6.18, 4.69, 24.66], [4.69, 7.06, 24.67], [-2.27, 8.02, 13.46], [1.29, 4.41, 13.66], [8.91, 2.12, 13.58], [-2.9, 3.69, 13.64], [0.47, 6.91, 13.72], [3.9, 3.45, 13.82], [-4.78, 5.46, 13.93], [-0.78, 2.34, 13.83], [0.93, 5.66, 14.63], [4.46, 2.18, 14.66], [-3.65, 4.61, 14.73], [-0.31, 1.02, 14.61], [5.94, 2.56, 15.16], [2.37, 6.12, 15.38], [1.23, 1.26, 15.09], [-2.65, 5.44, 15.66], [-0.03, 5.22, 15.82], [3.62, 1.67, 15.93], [4.89, 5.93, 15.68], [8.39, 2.95, 15.99], [6.9, 2.56, 16.46], [3.52, 5.96, 16.57], [2.1, 1.39, 16.42], [-1.41, 5.04, 16.62], [0.04, 8.12, 17.12], [3.32, 4.55, 17.26], [-4.74, 7.07, 17.29], [-1.56, 3.51, 17.1], [-1.42, 6.04, 17.88], [1.62, 2.6, 17.4], [3.47, 7.15, 17.61], [6.48, 3.67, 17.56], [-0.74, 7.42, 18.35], [2.31, 3.77, 18.27], [-5.47, 6.13, 18.38], [-2.24, 2.59, 18.24], [4.83, 1.32, 18.89], [1.2, 4.77, 18.86], [2.67, 9.11, 19.02], [6.08, 5.79, 18.99], [0.35, 7.16, 19.51], [3.18, 3.25, 19.5], [-4.36, 5.79, 19.5], [-1.11, 2.12, 19.29], [1.14, 5.87, 20.07], [4.28, 2.24, 20.1], [-3.56, 4.54, 20.16], [-0.42, 0.9, 20.09], [5.51, 3.06, 20.72], [2.63, 6.21, 20.56], [0.98, 1.36, 20.73], [-2.11, 4.92, 20.75], [0.36, 5.35, 21.37], [3.56, 1.33, 21.21], [5.06, 6.31, 21.38], [8.04, 2.73, 21.24], [8.52, 3.18, 1.29], [-2.32, 3.18, 1.3], [-3.66, 5.54, 1.26], [1.76, 0.83, 1.29], [0.4, 3.18, 1.32], [-0.96, 5.54, 1.28], [-2.3, 7.86, 1.27], [3.12, 3.18, 1.3], [1.75, 5.52, 1.28], [0.4, 7.86, 1.32], [5.81, 3.2, 1.31], [4.46, 5.53, 1.27], [3.09, 7.87, 1.31], [-6.36, 7.1, 3.43], [-0.95, 2.41, 3.44], [-2.31, 4.75, 3.41], [-3.65, 7.09, 3.42], [1.76, 2.41, 3.42], [0.41, 4.76, 3.42], [-0.95, 7.1, 3.43], [4.46, 2.41, 3.42], [3.11, 4.75, 3.43], [1.76, 7.08, 3.43], [7.17, 2.42, 3.44], [5.8, 4.76, 3.43], [4.46, 7.09, 3.42], [8.52, 3.19, 5.56], [-2.3, 3.2, 5.56], [-3.65, 5.54, 5.56], [1.77, 0.85, 5.56], [0.41, 3.19, 5.56], [-0.95, 5.54, 5.55], [-2.3, 7.88, 5.56], [3.12, 3.19, 5.56], [1.76, 5.53, 5.57], [0.41, 7.88, 5.56], [5.82, 3.19, 5.57], [4.46, 5.54, 5.56], [3.11, 7.87, 5.57], [0.42, 0.08, 7.69], [-0.95, 2.42, 7.69], [-2.28, 4.76, 7.7], [-3.63, 7.1, 7.69], [1.76, 2.41, 7.68], [0.4, 4.76, 7.68], [-0.94, 7.1, 7.7], [4.49, 2.41, 7.7], [3.12, 4.76, 7.7], [1.76, 7.11, 7.7], [7.17, 2.42, 7.7], [5.82, 4.75, 7.7], [4.47, 7.1, 7.7], [8.53, 3.21, 9.81], [-2.29, 3.19, 9.82], [-3.63, 5.56, 9.82], [1.8, 0.84, 9.82], [0.4, 3.19, 9.8], [-0.94, 5.57, 9.85], [-2.28, 7.88, 9.87], [3.14, 3.18, 9.78], [1.77, 5.55, 9.81], [0.4, 7.88, 9.85], [5.82, 3.19, 9.89], [4.47, 5.54, 9.85], [3.12, 7.87, 9.81], [-6.38, 7.08, 11.81], [-0.91, 2.42, 11.86], [-2.31, 4.7, 11.87], [-3.62, 7.08, 11.9], [1.75, 2.43, 11.81], [0.45, 4.73, 11.8], [-0.86, 7.08, 12.02], [4.45, 2.5, 11.93], [3.04, 4.69, 11.81], [1.74, 7.09, 11.86], [7.28, 2.44, 11.88], [5.88, 4.82, 11.9], [4.5, 7.22, 11.86], [3.63, 5.87, 13.83]]}, "notes_on_the_results": {"doubts": ["For Zn in place of Ru, with one Ru vacancy, at the interface: the final single point at its highest point along [2-1-10] is magnetic, which lowers it by 0.11 eV in r²SCAN, and it wasn't relaxed in that state.", "For Zn in place of Ru, with one Ru vacancy, at the interface: the final single point at its highest point along [01-10] is magnetic, which lowers it by 0.11 eV in r²SCAN, and it wasn't relaxed in that state.", "For Zn as an interstitial, or on a site beside an interstitial Ru atom, at the interface: in this narrow cell it can travel through its periodic image, by a closed row of displaced atoms or by leaving a part of itself behind, which is no lone defect's route. Such forms, and the hops whose proposed paths do so, were set aside. ", "For Zn as an interstitial, or on a site beside an interstitial Ru atom, at the interface: the host can rebuild around it into a structure that is 0.41 eV lower in r²SCAN, at the relaxations' settings. That was set aside, so its forms here are only metastable, and a route through rebuilt ones might have a lower top."]}, "run_times": ["search for forms and paths on the learned potential PET-MAD, 48 runs (95 to 160 atoms): 2 to 3,648 s each on 8 vCPUs (AMD EPYC, AMD EPYC 9755, Intel Xeon).", "search for forms and paths on the learned potential PET-MAD, 5 runs (158 to 160 atoms): 53 to 5,595 s each on 16 vCPUs (AMD EPYC, AMD EPYC 9755, Intel Xeon).", "force constants on the learned potential PET-MAD, from which DFT's optimiser starts, 28 runs (158 to 160 atoms): 39 to 210 s each on 8 vCPUs (AMD EPYC, AMD EPYC 9755, Intel Xeon).", "r²SCAN relaxations of forms, paths and saddles in the DFT code, 51 runs (158 to 160 atoms): 13 to 383 s each on one H100.", "r²SCAN single point, with a search for lower electronic states, in the DFT code, 17 runs (96 to 160 atoms): 40 to 105 s each on one H100.", "PBEsol stresses of the perfect crystal, for its lattice, in the DFT code (2 atoms): 13 s on 16 vCPUs (AMD EPYC).", "PBEsol single point, with a search for lower electronic states, in the DFT code, 7 runs (158 to 160 atoms): 25 to 41 s each on one H100.", "RPBE stresses of the perfect crystal, for its lattice, in the DFT code (2 atoms): 13 s on 16 vCPUs (AMD EPYC).", "RPBE single point, with a search for lower electronic states, in the DFT code, 7 runs (158 to 160 atoms): 27 to 44 s each on one H100.", "PBEsol single point, with a search for lower electronic states, in the DFT code (159 atoms): 32 s on one H200.", "RPBE single point, with a search for lower electronic states, in the DFT code (159 atoms): 28 s on one H200.", "r²SCAN relaxations of forms, paths and saddles in the DFT code, 10 runs (95 to 96 atoms): 266 to 1,074 s each on 8 vCPUs (AMD EPYC 9755).", "PBEsol single point, with a search for lower electronic states, in the DFT code, 4 runs (95 to 96 atoms): 311 to 846 s each on 8 vCPUs (AMD EPYC, AMD EPYC 9755).", "RPBE single point, with a search for lower electronic states, in the DFT code, 4 runs (95 to 96 atoms): 413 to 789 s each on 8 vCPUs (AMD EPYC, AMD EPYC 9755).", "r²SCAN single point, with a search for lower electronic states, in the DFT code, 4 runs (95 atoms): 1,345 to 2,351 s each on 8 vCPUs (AMD EPYC 9755).", "r²SCAN single point, with a search for lower electronic states, in the DFT code (96 atoms): 357 s on 16 vCPUs (AMD EPYC)."]}